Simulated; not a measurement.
{"formula": "TiSi", "space_group": "Pnma", "property": "relaxed structure and ground state", "method": {"name": "BLYP", "program": "dft", "in_general": "The crystal is relaxed with density functional theory in a plane-wave PAW code, using BLYP, a GGA functional, with spin. DFT starts from a learned potential's guess (PET-MAD or PET-OMat) where that lies near the starting structure, and from the starting structure too where the guess goes far. A few collinear magnetic orders are tried wherever a moment survives, and the relaxation keeps the starting symmetry unless such an order lowers it. All this is at 0 K, for perfectly ordered crystals, without zero-point energy, spin–orbit coupling, a Hubbard U or long-range dispersion forces."}, "values": {"volume_Å3_per_atom": 15.52, "density_g_per_cm3": 4.06, "formation_energy_eV_per_atom": -0.555, "band_gap_eV": 0.0, "magnetic_order": "none"}, "structure": {"cell": {"a": 6.68, "b": 3.669, "c": 5.065}, "sites": [["Ti", "4c", 0.176, 0.25, 0.1278], ["Si", "4c", 0.0456, 0.25, 0.6469]], "relaxed_in": "BLYP", "starting_structure": "a calculated one from the Materials Project", "before_relaxation": {"space_group": "Pnma", "cell": {"a": 6.512, "b": 3.632, "c": 4.993}, "sites": [["Ti", "4c", 0.1757, 0.25, 0.1282], ["Si", "4c", 0.0439, 0.25, 0.6446]]}}, "notes_on_the_results": {"notes": ["Relaxed TiSi: space group Pnma, 8 atoms in the primitive cell, 15.52 Å³ per atom, 4.06 g/cm³", "Neighbours: Ti has 7 Si at 2.59 to 2.83 Å and 6 Ti (2 at 3.25 and 4 at 3.28 Å). Si has 2 Si at 2.44 Å and 7 Ti at 2.59 to 2.83 Å.", "Formation energy: −0.555 eV per atom, from hcp Ti (space group P6_3/mmc) and Si (space group Fd-3m).", "Magnetism: no moments. No lower state came from starting with parallel spins.", "Band gap (BLYP): none, as the valence and conduction bands overlap, by at least 0.37 eV. The density of states at the Fermi level, averaged over about 0.1 eV, is 0.29 per eV per atom."]}, "run_times": {"this_calculation": ["BLYP single point, 5 runs (8 atoms): from 7 s (80 k-points, spin-polarised) to 14 s (700 k-points) on 4 vCPUs (Intel Xeon), summing to 48 s.", "BLYP relaxation (8 atoms, 320 k-points, 6 steps): 19 s on 4 vCPUs (Intel Xeon).", "BLYP single point with band energies, 3 runs (8 atoms, 360 k-points): from 10 s (bands at 40 k-points) to 15 s (bands at 310 k-points) on 4 vCPUs (Intel Xeon), summing to 37 s.", "BLYP single point with band energies (8 atoms, 360 k-points, bands at 977 k-points): 9 s on 16 vCPUs (AMD EPYC).", "Together these used 9.3 vCPU-minutes."]}}